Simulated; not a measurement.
{"formula": "Sr2MnPt2", "space_group": "Immm", "property": "magnetic moments under pressure", "method": {"name": "r²SCAN, from cells of slightly less and more volume with the shape and atoms relaxed, at 0 K", "program": "dft", "known_error": "In our tests of r²SCAN on three strongly magnetic metals, the net moment's fall with pressure was within 12% of the measured one in two of them, but three times too small in YFe₂, and in 29 crystals whose d ln m/d ln V was 1 or more, another meta-GGA found no magnetic order in half, and typically differed by a factor of two in the rest."}, "notes": ["The values leave out spin–orbit coupling.", "The remaining notes are on the crystal's structure and ground state.", "r²SCAN can give a metal moments that are too large, or that the real one lacks, and can choose the wrong order."], "values": {"log_moment_slope_with_log_volume": 0.27, "hydrostatic_bulk_modulus_GPa": 67.6}, "structure": {"cell": {"a": 4.373, "b": 5.784, "c": 9.485}, "sites": [["Sr", "4i", 0, 0, 0.3021], ["Mn", "2b", 0, 0.5, 0.5], ["Pt", "4g", 0, 0.2558, 0]], "relaxed_in": "r²SCAN", "starting_structure": "a calculated one from the Alexandria database"}, "ground_state": {"method": "r²SCAN", "program": "dft", "energy_above_hull_meV_per_atom": 15, "magnetic_order": "antiferromagnetic"}, "notes_on_the_results": {"notes": ["With 2% less and more volume (steps of 0.02 in ln V), and the shape and atoms relaxed, in the same magnetic order, the pressure changes by +1.42 and −1.29 GPa, which is a bulk modulus of 67.6 GPa. Each 1% of volume changes a by 0.24%, b by 0.32% and c by 0.44%.", "The integral of the spin density's size, which is 0.99 μB per atom, changes by −0.56% when squeezed and by +0.53% when stretched, so d ln m/d ln V is 0.27."]}, "run_times": {"this_property": ["r²SCAN relaxation in a fixed cell, 9 runs (10 atoms, 405 k-points, spin-polarised): from 20 s (1 step) to 70 s (3 steps) on 16 vCPUs, summing to 5.1 min."]}}